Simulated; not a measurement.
{"formula": "LaFe3Si2", "space_group": "P6_3/mmc", "property": "electric field gradients and quadrupole couplings", "method": {"name": "r²SCAN", "program": "dft", "known_error": "In our tests on 74 crystals, none a known magnet or with a U, 83 quadrupole couplings lay typically 10% from the measured ones, but small ones can be far off, and in four salts with nearly degenerate d orbitals Fe's Mössbauer splittings were mostly 1.6 to 3 times too large."}, "notes": ["The gradients are for atoms at rest. Vzz is the tensor's principal value of largest size. A coupling is the size of eQVzz/h, for the isotope's tabulated quadrupole moment Q (Stone, IAEA, INDC(NDS)-0833, 2021). A site's number counts its element's sites in the structure's order.", "The gradients are those of the magnetic state, whose order, uneven filling of the orbitals or slight distortion can give a site a gradient or an asymmetry that the structure's symmetry forbids. Where it makes a site's atoms differ, the largest is given. An NQR line leaves out the hyperfine field of that order, which would split it.", "The remaining notes are on the crystal's structure and ground state.", "r²SCAN can give a metal moments that are too large, or that the real one lacks, and can choose the wrong order."], "caution": "Some of these results are doubtful; see the notes after them.", "structure": {"cell": {"a": 3.994, "c": 14.191}, "sites": [["La", "2b", 0, 0, 0.25], ["Fe", "2a", 0, 0, 0], ["Fe", "4f", "1/3", "2/3", 0.0659], ["Si", "4f", "1/3", "2/3", 0.5998]], "relaxed_in": "r²SCAN", "starting_structure": "a calculated one from the Alexandria database"}, "values": {"sites": {"La": {"Vzz_1e21_V_per_m2": -5.78, "asymmetry": 0.0, "Vzz_axis": "along c", "isotope": "139La", "quadrupole_coupling_size_MHz": 28.8, "highest_NQR_line_MHz": 6.17}, "Fe1": {"Vzz_1e21_V_per_m2": 4.39, "asymmetry": 0.0}, "Fe2": {"Vzz_1e21_V_per_m2": 1.81, "asymmetry": 0.0}, "Si": {"Vzz_1e21_V_per_m2": 0.02}}}, "ground_state": {"method": "r²SCAN", "program": "dft", "energy_above_hull_meV_per_atom": 0, "magnetic_order": "ferromagnetic"}, "notes_on_the_results": {"notes": ["At Fe1, Fe2 and Si, a coarser mesh of k-points may change the gradient by up to a quarter, or by 0.04 × 10²¹ V/m² where it is small.", "At Si the asymmetry comes out as 0.00. Only Vzz is given as a value, and it shows only that the gradient is near zero, since in a metal so small a one may be mostly the k-mesh's noise."]}, "run_times": {"this_property": ["r²SCAN single point with electric field gradients, 2 runs (12 atoms, spin-polarised): 28 s (588 k-points) and 34 s (1,280 k-points) on 16 vCPUs (AMD EPYC)."]}}